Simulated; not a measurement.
{"material": "amorphous La₅₆Al₄₄ oxynitride with 30% N", "family": "amorphous high-κ oxides", "design": {"base": "La", "second": "Al", "second_percent": 44, "third": null, "third_percent": 0, "fourth": null, "fourth_percent": 0, "nitrogen": 30}, "nominal_atomic_percent": {"Al": 19.09, "La": 24.3, "N": 16.98, "O": 39.62}, "method": "One cell of this glass, which learned potentials quenched from the melt and DFT then relaxed. One cell's values scatter about the glass's. Springs kept the hot anions from pairing. So fast a quench leaves more disorder than a real glass has, and the composition may really crystallise or unmix. VASP then calculated the cells in r²SCAN+rVV10 at one k-point, without spin. A cell counts as relaxed if no force is over 0.15 eV/Å. A learned potential proposes how the ions follow a strain or a field, and directions in which it slides are pinned. That can leave one cell's modulus a fifth too high. The moduli are Voigt's averages, an upper bound. Neighbours are counted within 1.32 times the cation's usual distance to its three nearest anions, and their means are over the cations. The mean bond length averages each kind of bond's median. The formation energy is from the elements' crystals and molecules, whose runs had their own cutoff and k-meshes, with no correction. The electrons' responses are plain r²SCAN's. The spectrum is of independent electrons on a finer mesh, with the empty bands raised by HSE06's shift. Tauc's line is fitted where α is 30,000 to 200,000 per cm, and no gap is given where it ends well below the cells' lowest transitions. The index is at 633 nm, from ε∞ in a finite field, with that spectrum's dispersion.", "check_against_measurements": {"summary": "Against measurements on dense films and bulk glasses of oxides and oxynitrides, this method's mean error, and its root-mean-square error in a change, were: density 1% low and 5% (45 cases); Young's modulus 18% low and 21% (29 cases); index 1% high and 3% (34 cases); dielectric constant κ 3% low and 37% (76 cases); Tauc gap 13% low and 23% (31 cases, and 1 with no value). Over amorphous materials of all sorts, they were 1% high and 2% for 50 bond lengths, and 1% high and 13% for 53 coordination numbers. No formation energy or thermal conductivity was compared.", "properties": {"density": {"bar": "met", "least_change_taken_as_resolved": "12%"}, "Young's modulus": {"bar": "missed, with an error in a change of 21% (23% among films), against a bar of 11% and 64% for predicting no change", "least_change_taken_as_resolved": "26%"}, "refractive index": {"bar": "missed, with an error in a change of 4.1% among films, against a bar of 3.5% and 19% for predicting no change", "least_change_taken_as_resolved": "7%"}, "dielectric constant κ": {"bar": "missed, with an error in a change of 37% (45% among films), against a bar of 15% and 90% for predicting no change", "least_change_taken_as_resolved": "57%"}, "Tauc gap": {"bar": "missed, with an error in a change of 23%, against a bar of 9% and 39% for predicting no change", "least_change_taken_as_resolved": "26%"}, "mean bond length": {"bar": "missed, with an error in a change of 2.7% among films, against a bar of 2% and 22% for predicting no change", "least_change_taken_as_resolved": "4%"}, "mean coordination number": {"bar": "missed, with an error in a change of 13% (15% among films), against a bar of 10% and 69% for predicting no change", "least_change_taken_as_resolved": "17%"}}}, "known_limit": "In the comparison with measurements, five of nine films with much La or Zr had a calculated κ of 1.6 to 1.8 times the measured one, though two of LaLuO₃ had a third too little. So a rise in κ that comes from adding either may not be real.", "atoms_in_the_cell": {"Al": 19, "La": 24, "N": 17, "O": 39}, "density_g_per_cm3": 5.255, "youngs_modulus_gpa": 89.736, "mean_coordination": 5.419, "mean_bond_length_angstrom": 2.284, "formation_energy_ev_per_atom": -2.833, "bulk_modulus_gpa": 87.393, "shear_modulus_gpa": 33.764, "failures": [], "structure_from_the_learned_potential": {"cubic_cell_side_angstrom": 11.43, "positions_angstrom": {"Al": [[8.701, 1.154, 7.907], [8.82, 4.445, 0.179], [2.27, 11.245, 4.225], [2.269, 8.741, 6.389], [10.674, 2.907, 6.934], [8.873, 10.191, 1.755], [10.553, 7.954, 6.528], [7.621, 2.843, 9.702], [4.936, 8.656, 9.061], [3.235, 10.825, 7.28], [6.305, 6.027, 5.013], [0.046, 6.278, 0.363], [0.016, 9.458, 0.119], [6.858, 4.488, 2.927], [5.721, 4.252, 11.33], [7.422, 7.196, 7.274], [1.948, 0.251, 10.073], [1.169, 4.409, 2.645], [6.909, 6.446, 10.215]], "La": [[4.916, 10.123, 0.542], [5.228, 0.714, 4.216], [0.425, 8.34, 3.319], [10.52, 1.337, 3.981], [2.588, 1.354, 1.538], [9.577, 5.407, 8.663], [1.951, 4.002, 9.809], [4.76, 1.343, 9.36], [4.806, 5.236, 8.129], [7.244, 7.346, 1.767], [4.154, 4.013, 3.653], [9.924, 5.06, 3.694], [1.793, 7.904, 9.451], [7.067, 1.803, 1.603], [11.426, 10.745, 7.383], [7.467, 3.328, 6.062], [8.371, 9.38, 10.042], [4.624, 8.474, 4.179], [1.449, 5.817, 6.178], [3.662, 6.473, 0.81], [8.364, 9.497, 4.849], [2.342, 2.144, 6.57], [6.449, 10.701, 7.258], [10.401, 1.122, 10.72]], "N": [[5.522, 5.918, 3.33], [6.193, 7.28, 8.746], [9.094, 7.932, 7.666], [3.42, 0.28, 11.097], [0.787, 8.124, 7.326], [7.566, 4.7, 10.11], [3.695, 9.06, 7.653], [6.992, 1.674, 8.337], [6.561, 2.747, 3.823], [2.056, 10.51, 5.864], [0.353, 6.055, 2.191], [9.944, 10.483, 0.33], [9.488, 2.813, 8.329], [5.946, 10.192, 9.488], [8.298, 4.906, 1.838], [6.657, 7.688, 5.658], [2.176, 0.508, 8.296]], "O": [[5.265, 4.782, 5.887], [7.732, 5.388, 7.303], [10.586, 9.432, 5.466], [1.899, 4.509, 4.319], [1.131, 9.077, 1.407], [7.753, 5.136, 4.51], [10.788, 6.636, 5.339], [4.551, 0.516, 6.797], [8.568, 0.314, 6.321], [4.147, 4.539, 10.529], [0.55, 3.978, 7.49], [2.638, 5.903, 8.249], [5.855, 6.115, 0.167], [3.565, 10.45, 3.345], [8.729, 2.625, 11.254], [1.164, 1.759, 10.836], [11.127, 7.814, 10.908], [9.234, 8.73, 2.786], [0.798, 10.309, 10.142], [2.457, 7.706, 4.955], [0.053, 1.448, 6.298], [5.073, 0.815, 1.881], [9.51, 11.341, 8.9], [6.149, 2.562, 10.81], [6.167, 10.237, 4.81], [4.902, 8.213, 1.886], [11.292, 3.18, 2.8], [8.172, 7.337, 11.017], [2.582, 3.823, 1.745], [2.999, 1.528, 4.313], [5.65, 3.827, 1.609], [7.306, 9.773, 1.002], [0.881, 0.144, 3.21], [3.57, 3.166, 8.216], [1.637, 5.985, 10.969], [10.385, 5.049, 10.988], [8.698, 0.124, 2.891], [3.933, 8.167, 10.505], [9.808, 3.335, 5.432]]}}, "structure_relaxed_by_dft": {"cubic_cell_side_angstrom": 11.416, "positions_angstrom": {"Al": [[8.663, 1.139, 7.852], [8.852, 4.442, 0.18], [2.249, 11.22, 4.212], [2.277, 8.765, 6.41], [10.598, 2.961, 7.011], [8.863, 10.15, 1.767], [10.551, 7.962, 6.526], [7.717, 2.819, 9.641], [4.954, 8.628, 9.042], [3.224, 10.858, 7.306], [6.256, 6.01, 4.942], [0.107, 6.256, 0.387], [0.023, 9.449, 0.13], [6.858, 4.461, 2.879], [5.803, 4.151, 11.253], [7.402, 7.177, 7.224], [1.955, 0.274, 10.066], [1.174, 4.376, 2.708], [6.889, 6.402, 10.174]], "La": [[4.936, 10.114, 0.481], [5.237, 0.711, 4.205], [0.408, 8.35, 3.34], [10.427, 1.323, 4.059], [2.611, 1.338, 1.535], [9.569, 5.478, 8.664], [1.929, 4.004, 9.749], [4.693, 1.582, 9.327], [4.825, 5.217, 8.072], [7.233, 7.321, 1.751], [4.172, 3.949, 3.64], [9.901, 5.074, 3.707], [1.836, 7.91, 9.476], [7.102, 1.745, 1.59], [0.019, 10.729, 7.422], [7.44, 3.322, 6.043], [8.348, 9.351, 10.018], [4.618, 8.485, 4.188], [1.471, 5.819, 6.204], [3.705, 6.444, 0.917], [8.337, 9.517, 4.866], [2.27, 2.128, 6.446], [6.394, 10.779, 7.304], [10.393, 1.096, 10.68]], "N": [[5.494, 5.893, 3.248], [6.188, 7.244, 8.702], [9.068, 7.921, 7.63], [3.453, 0.337, 11.055], [0.788, 8.152, 7.345], [7.547, 4.652, 10.126], [3.707, 9.093, 7.657], [6.936, 1.683, 8.273], [6.58, 2.738, 3.8], [2.062, 10.541, 5.879], [0.409, 6.043, 2.226], [9.937, 10.465, 0.348], [9.393, 2.779, 8.381], [6.004, 10.122, 9.492], [8.299, 4.945, 1.822], [6.632, 7.652, 5.607], [2.146, 0.55, 8.298]], "O": [[5.232, 4.775, 5.826], [7.711, 5.371, 7.297], [10.562, 9.447, 5.472], [1.912, 4.431, 4.393], [1.134, 9.096, 1.43], [7.712, 5.136, 4.464], [10.807, 6.649, 5.337], [4.506, 0.582, 6.8], [8.535, 0.388, 6.233], [4.26, 4.14, 10.332], [0.392, 4.122, 7.594], [2.661, 5.946, 8.276], [5.768, 6.032, 0.07], [3.525, 10.426, 3.319], [8.816, 2.634, 11.277], [1.152, 1.767, 10.828], [11.171, 7.794, 10.909], [9.186, 8.681, 2.801], [0.8, 10.319, 10.145], [2.469, 7.718, 4.981], [11.395, 1.494, 6.397], [5.085, 0.8, 1.887], [9.437, 11.29, 8.83], [6.302, 2.431, 10.813], [6.124, 10.226, 4.858], [4.9, 8.202, 1.876], [11.258, 3.182, 2.889], [8.145, 7.288, 10.986], [2.586, 3.821, 1.781], [3.007, 1.518, 4.241], [5.682, 3.783, 1.558], [7.3, 9.767, 1.002], [0.808, 0.141, 3.284], [3.432, 3.26, 7.97], [1.701, 5.955, 10.99], [10.416, 5.062, 10.976], [8.674, 0.058, 2.945], [3.96, 8.156, 10.494], [9.769, 3.39, 5.495]]}}, "run_times": ["melt and quench on the learned potential PET-MAD-S 1.6 (with VASP's single points, to correct its pressure), 6 runs (97 to 99 atoms): 6,876 to 7,083 s each on 4 vCPUs (AMD EPYC).", "r²SCAN+rVV10 relaxation in VASP, 6 runs (97 to 99 atoms): 483 to 1,928 s each on 16 vCPUs (AMD EPYC).", "r²SCAN response to a field in VASP, 4 runs (97 to 99 atoms): 2,030 to 3,954 s each on 16 vCPUs (AMD EPYC).", "r²SCAN+rVV10 force constants in VASP, 4 runs (97 to 99 atoms): 704 to 1,454 s each on 16 vCPUs (AMD EPYC).", "r²SCAN+rVV10 elastic constants in VASP, 6 runs (97 to 99 atoms): 1,141 to 2,005 s each on 16 vCPUs (AMD EPYC, Intel Xeon).", "HSE06 levels in VASP, 4 runs (97 to 99 atoms): 301 to 482 s each on 16 vCPUs (AMD EPYC).", "r²SCAN optical spectrum in VASP, 4 runs (97 to 99 atoms): 870 to 1,671 s each on 16 vCPUs (AMD EPYC, Intel Xeon)."]}